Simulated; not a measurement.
{"formula": "Pd6GeSb", "space_group": "P4/mmm", "property": "electric field gradients and quadrupole couplings", "method": {"name": "r²SCAN", "program": "our DFT code", "known_error": "In our tests on 74 crystals, 83 quadrupole couplings of various elements lay typically 10% from the measured ones, and within 25% four times in five, though small ones can be far off."}, "notes": ["The gradients are for atoms at rest. Vzz is the tensor's principal value of largest size. A coupling is the size of eQVzz/h, for the isotope's tabulated quadrupole moment Q (Stone, IAEA, INDC(NDS)-0833, 2021). A site's number counts its element's sites in the structure's order.", "Spin–orbit coupling is left out, which can move the gradients at and beside Sb. In our tests it moved some heavy elements' by next to nothing, and Bi's in Bi₂Se₃ by over half."], "caution": "Some of these results are doubtful; see the notes after them.", "structure": {"cell": {"a": 3.972, "c": 7.873}, "sites": [["Pd", "1a", 0, 0, 0], ["Pd", "1b", 0, 0, 0.5], ["Pd", "4i", 0, 0.5, 0.2413], ["Ge", "1c", 0.5, 0.5, 0], ["Sb", "1d", 0.5, 0.5, 0.5]], "relaxed_in": "r²SCAN", "starting_structure": "a calculated one from the Alexandria database"}, "values": {"sites": {"Pd1": {"Vzz_1e21_V_per_m2": -8.56, "asymmetry": 0.0, "isotope": "105Pd", "quadrupole_coupling_size_MHz": 137, "highest_NQR_line_MHz": 41.0}, "Pd2": {"Vzz_1e21_V_per_m2": -8.47, "asymmetry": 0.0, "isotope": "105Pd", "quadrupole_coupling_size_MHz": 135, "highest_NQR_line_MHz": 40.6}, "Pd3": {"Vzz_1e21_V_per_m2": -8.73, "asymmetry": 0.0, "isotope": "105Pd", "quadrupole_coupling_size_MHz": 139, "highest_NQR_line_MHz": 41.8}, "Ge": {"Vzz_1e21_V_per_m2": -1.19, "asymmetry": 0.0, "isotope": "73Ge", "quadrupole_coupling_size_MHz": 5.65, "highest_NQR_line_MHz": 0.942}, "Sb": {"Vzz_1e21_V_per_m2": 3.42, "asymmetry": 0.0, "Vzz_axis": "along c", "isotope": "121Sb", "quadrupole_coupling_size_MHz": 44.9, "highest_NQR_line_MHz": 13.5}}}, "ground_state": {"method": "r²SCAN", "program": "our DFT code", "energy_above_hull_meV_per_atom": 83, "magnetic_order": "none"}, "notes_on_the_results": {"notes": ["By Löwdin's projections, Sb's p orbital along the axis of Vzz holds 1.01 electrons, and the two across it 1.05 each on average. These counts move charge from anions to cations, so they compare only between sites with like neighbours, and to about 0.03 electron. In our tests an imbalance of under 0.2 electron followed the gradient poorly.", "The gradient at Pd1, Pd2 and Pd3 is what is left of large parts that cancel. In our repeats of gradients over 0.3 × 10²¹ V/m² that passed our other checks, our DFT code's and VASP's sizes differed by over a quarter at 3 of 36 sites of Pd and 12 of 55 of Pt.", "At Pd1, Pd2, Pd3 and Ge, a coarser mesh of k-points may change the gradient by up to a quarter, or by 0.04 × 10²¹ V/m² where it is small."]}, "run_times": {"this_property": ["Our DFT code, r²SCAN single point with electric field gradients (8 atoms, 3,150 k-points): 17 s on 16 vCPUs (AMD EPYC).", "Our DFT code, r²SCAN single point with electric field gradients (8 atoms, 1,536 k-points): 31 s on 4 vCPUs (AMD EPYC).", "Our DFT code, r²SCAN single point (8 atoms, 810 k-points): 27 s on 4 vCPUs (AMD EPYC).", "Together these used 8.4 vCPU-minutes."]}}